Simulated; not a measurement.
{"formula": "NaLiH2", "space_group": "R-3m", "property": "electric field gradients and quadrupole couplings", "method": {"name": "r²SCAN", "program": "dft", "known_error": "In our tests on 74 crystals, 83 quadrupole couplings of various elements lay typically 10% from the measured ones, and within 25% four times in five, though small ones can be far off."}, "notes": ["The gradients are for atoms at rest. Vzz is the tensor's principal value of largest size. A coupling is the size of eQVzz/h, for the isotope's tabulated quadrupole moment Q (Stone, IAEA, INDC(NDS)-0833, 2021).", "Our tests had no ²H.", "The remaining notes are on the crystal's structure and ground state.", "The gap in r²SCAN is typically 20 to 30% too narrow, by our tests."], "values": {"sites": {"Na": {"Vzz_1e21_V_per_m2": -0.66, "asymmetry": 0.0, "Vzz_axis": "along c", "isotope": "23Na", "quadrupole_coupling_size_MHz": 1.66, "highest_NQR_line_MHz": 0.83}, "Li": {"Vzz_1e21_V_per_m2": 0.076, "asymmetry": 0.0, "isotope": "7Li", "quadrupole_coupling_size_MHz": 0.074, "highest_NQR_line_MHz": 0.037}, "H": {"Vzz_1e21_V_per_m2": 0.0}}}, "structure": {"cell": {"a": 3.132, "c": 15.423}, "sites": [["Na", "3a", 0, 0, 0], ["Li", "3b", 0, 0, 0.5], ["H", "6c", 0, 0, 0.2406]], "relaxed_in": "r²SCAN", "starting_structure": "a calculated one from the Alexandria database"}, "ground_state": {"method": "r²SCAN", "program": "dft", "energy_above_hull_meV_per_atom": 44, "magnetic_order": "none"}, "notes_on_the_results": {"notes": ["At H, Vzz is under 0.005 in size, and is counted as zero."]}, "run_times": {"this_property": ["r²SCAN single point with electric field gradients (4 atoms, 864 k-points): 4 s on 4 vCPUs (Intel Xeon)."]}}